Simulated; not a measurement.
{"formula": "Cs2AgCuBr4", "space_group": "Fddd", "property": "Bader charges", "method": {"name": "r²SCAN+rVV10, with Bader's analysis of the density", "program": "our DFT code", "known_error": "In our tests on over 100 crystals, our DFT code's and VASP's mean charges of an element differed by 0.01 e in the median, and by about 0.3 e at most, in perchlorates, where our DFT code's match a calculation with all the electrons."}, "notes": ["A Bader charge is not an oxidation state: in a salt it's usually smaller, and in an alloy it also counts how the atoms share the space.", "Our own script averages the atoms' charges, and gives any maximum of the density on a bond between two like atoms of a non-metal or metalloid to those atoms.", "The remaining notes are on the crystal's structure and ground state.", "r²SCAN binds monovalent Cu in halides too weakly against divalent Cu and the metal, by 0.3 to 0.5 eV for each Cu atom in our tests against measurement. So it makes the real CuCl, CuBr and CuI unstable, and halides with less Cu too stable.", "r²SCAN+rVV10 puts Cu's and Ag's filled d levels too high, so such a compound's gap is typically 1 to 2 eV too narrow, and can close."], "structure": {"origin_choice": 2, "cell": {"a": 5.839, "b": 14.502, "c": 25.63}, "sites": [["Cs", "16g", 0.125, 0.125, 0.3026], ["Ag", "8a", 0.125, 0.125, 0.125], ["Cu", "8b", 0.125, 0.125, 0.625], ["Br", "32h", 0.1028, 0.2685, 0.8178]], "relaxed_in": "r²SCAN+rVV10", "starting_structure": "a calculated one from the Alexandria database"}, "values": {"mean_charges_e": {"Cs": 0.85, "Ag": 0.4, "Cu": 0.51, "Br": -0.65}, "mean_basin_volumes_Å3": {"Cs": 39.8, "Ag": 22.3, "Cu": 15.2, "Br": 38.1}}, "ground_state": {"method": "r²SCAN+rVV10", "program": "our DFT code", "energy_above_hull_meV_per_atom": 35, "magnetic_order": "none"}, "run_times": {"this_property": ["Our DFT code, r²SCAN+rVV10 single point with Bader charges (16 atoms, 80 k-points): 25 s on 16 vCPUs (Intel Xeon)."]}}